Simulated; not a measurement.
{"property": "capture of carriers at a defect's level", "host": "α-Al₂O₃", "formula": "Al2O3", "space_group": "R-3c", "defect": "Ga on a site of Al next to an interstitial O", "symbol": "Ga_Al–O_i", "level": "(-2/-3)", "method": "Every value is calculated by DFT, and not measured, in our plane-wave PAW DFT code. Each is under its method's name: the screened hybrid HSE06; DD-r²SCAN, which is r²SCAN with a share of 1/ε∞ = 0.322 of unscreened exact exchange; the middle-range hybrid HISS; or plain r²SCAN, whose gap is too narrow. The cell has 190 sites, on r²SCAN's lattice, with one mean-value k-point and smooth cutoffs centred on 510 eV (HSE06 and HISS) and 540 eV (DD-r²SCAN and r²SCAN). Each charge's start came from a search of many sites, shapes and spins in r²SCAN and HSE06, on an earlier build. HSE06 relaxed those starts. To find two states that a downhill path joins, one charge's structure is then given the other charge and relaxed. Each method relaxed both states at those spins, and followed each along the line through the minima, with closed shells kept unpolarised. Lower electronic states were searched for at both minima's structures, and not at the other points. The points take a looser SCF tolerance than the default, which moved a test's energy by under 0.2 meV. Where the carrier leaves its orbital on the defect, the difference of the two curves is extended as a straight line. Levels have Kumagai and Oba's correction (Phys. Rev. B 89, 195205), and count from that method's own band edges. The ions beyond the cell are added, as a second vibration that a point charge displaces, to the relaxation energies, Huang–Rhys factors, light, barriers and cross-sections. Cross-sections follow Alkauskas, Yan and Van de Walle (Phys. Rev. B 90, 075202), on each method's anharmonic curves. All take HSE06's electron–phonon coupling with the bands within 26 meV of the edge, uncorrected for the cell's charge, and a point charge's Sommerfeld factor at HSE06's harmonic mean mass. That analysis is by our own code. There is no spin–orbit coupling, dispersion term, vibrational entropy or narrowing of the gap by vibrations.", "lab_check": {"result": "This kind missed most of the marks that were set before it was compared with measurements. Only its levels passed. The figures are HSE06's, mostly for Si, Ge and GaN, and no gate oxide or silicon nitride was checked.", "levels": "Passed in HSE06 and DD-r²SCAN, and missed in the other two. 55 of 57 were found, and missed by 0.13 eV on average (10% of the gap), and by up to 0.67. DD-r²SCAN's missed by 0.13, HISS's by 0.18 and r²SCAN's by 0.28. Differences within a host missed by 0.14 eV, which is 90% of their mean size, though those over 0.2 eV had the right sign in 93% of pairs. The only three in oxides (Ga₂O₃ and ZnO) were all about 0.4 eV too shallow (34 to 71% of their depth). HSE06's gaps of GaN and AlN are 8% too narrow, and the other hybrids' 5 to 16% too wide. Oxides' gaps may be further off.", "relaxation_energies": "Missed. 20 were too large by 0.17 eV on average (53% of the measured mean), as an offset and not a factor, and the other hybrids' were larger still. In GaN about 0.07 eV of that comes from how the measured ones are defined. Changes within a host were good to 28%, and those over 0.1 eV had the right sign in 96% of pairs. Ten phonon energies were 37% too low, largely as they leave out the ions beyond the cell.", "light": "Missed. All 16 energies were too low, by 0.45 eV on average (17%; DD-r²SCAN's missed by 12% and HISS's by 11%) and by up to 1.3 in ZnO, though changes over 0.2 eV within a host all had the right sign. Ten widths in GaN were within 11% on average, but their order was unreliable.", "cross_sections": "Missed badly. 30 of 44 got a value. The 16 that release under three times their relaxation energy were off by a median factor of 10, and by up to 10⁵. The other 14 were off by a median factor of about 6,000, and by up to 10¹⁰ or more, nearly all too low, as were all 7 at attractive centres.", "barriers": "Missed. The cross-sections' own had a value for only 11, which missed by 0.02 eV on average, or as much as their size. Of the 16 classical barriers on the curves, 8 were under 0.1 eV, and the rest were 0.12 to 2.3 eV. So a high barrier or a small cross-section here doesn't show that the real capture is slow."}, "known_error": "A random sample, of 69 levels of 25 defects, was repeated in HSE06 in a cell about twice as large, at one k-point. In gaps over 2 eV the levels moved by 0.3% of the gap on average, the relaxation energies by 1.5% of their mean and the barriers by 5% of theirs. In narrower gaps those were 1.3%, 7% and 27%, the last mostly in a few cases. Cross-sections typically moved under twofold, but at worst by over 10⁵ (in Ge). By the later, fuller set of those repeats, about one in nine distances between the minima, and one in seven Huang–Rhys factors, moved by 10% or more. Searching 26 crossings in all coordinates changed their barriers by about 20% of their mean, and lowered 5 by over 0.1 eV. In a small cell, VASP's HSE06 repeated 172 sums of the two relaxation energies to 0.3% of their mean in the wider gaps, and to 0.5% in the narrower. In one more it ended in another electronic state, and was 55% higher. A barrier that rests on an extended curve is rough. Searching 61 defects again, with three times the random moves, found a lower state at 7 of their 183 stable charges (4%).", "definitions": "Q is the mass-weighted distance along the straight line from the higher charge's minimum (x = 0) to the lower's (x = 1). A charge's relaxation energy is its energy at the other's structure above its own minimum. Its phonon energy is from the cell's curvature along Q about that minimum, and its Huang–Rhys factor counts the phonons in its relaxation. A barrier on the curves is the least classical energy at which the two states meet, with the carrier at its band's edge. Tunnelling or a crossing off the line can make a real activation energy far lower, and a repulsive centre's field adds to it. Marcus's is (released − λ)²/4λ, for the mean relaxation energy λ, where the two are within twofold. A capture is inverted if it releases more than the final charge's relaxation energy. Light's energies are vertical ones, between the level and that band's edge. They're given where they lie in the gap and both charges keep the carrier on the defect, and don't show that it glows. A width is at half height, for a Gaussian. It takes one vibration along the line for all those in the cell, and so is narrower than they would give wherever soft and stiff ones both take part. A cross-section is for direct capture by many phonons alone, into one final structure, and is the coefficient over √(3kT/m), with the density-of-states mass. It leaves out capture through excited or hydrogen-like states, other vibrations, Auger capture and light, so a real one can be far larger. The carrier is taken to be in its band, though many oxides trap holes by themselves. A host's atom between the sites, with an empty site beside it, has sometimes just swung aside by about 1 Å, with its bonds whole. A small v is a vacancy.", "notes_with_values_in_HSE06_unless_they_name_another_method": ["Some of these results are doubtful; see the notes after them."], "band_gap_eV": {"HSE06": 8.11, "DD-r²SCAN": 10.15, "HISS": 9.45, "r²SCAN": 7.15}, "level_above_valence_band_eV": {"HSE06": 8.13, "DD-r²SCAN": 9.31, "HISS": 8.91, "r²SCAN": 7.32}, "distance_between_the_minima_u½Å": {"HSE06": 2.23, "DD-r²SCAN": 2.5, "HISS": 2.36, "r²SCAN": 2.24}, "longest_move_of_an_atom_Å": {"HSE06": 0.18, "DD-r²SCAN": 0.19, "HISS": 0.19, "r²SCAN": 0.17}, "part_of_each_relaxation_energy_from_ions_beyond_the_cell_eV": 0.39, "states": [{"charge": -2, "net_spin_μB": 0, "structure_in_HSE06": "One O lies between the sites, with 3 Al at 1.85 to 1.89 Å, 1 Ga at 2.02 Å and 3 O at 2.14 to 2.32 Å. One O lies between the sites, with 4 Al at 1.87 to 1.92 Å and 4 O at 2.14 to 2.42 Å. One Ga lies 0.35 Å from a 6-fold site of Al, with 7 O at 1.88 to 2.34 Å. A 4-fold site of O is empty, 1.07 Å from the O, 1.14 Å from the O and 3.09 Å from the Ga.", "relaxation_energy_eV": {"HSE06": 1.78, "DD-r²SCAN": 1.94, "HISS": 1.94, "r²SCAN": 1.73}, "phonon_energy_meV": {"HSE06": 52, "DD-r²SCAN": 49, "HISS": 51, "r²SCAN": 50}, "Huang_Rhys_factor": {"HSE06": 31.0, "DD-r²SCAN": 35.0, "HISS": 34.0, "r²SCAN": 30.0}}, {"charge": -3, "net_spin_μB": 1, "structure_in_HSE06": "One O lies between the sites, with 3 Al at 1.84 to 1.91 Å, 1 Ga at 1.97 Å and 3 O at 2.12 to 2.35 Å. One O lies between the sites, with 4 Al at 1.88 to 1.93 Å and 4 O at 2.12 to 2.43 Å. One Ga lies 0.48 Å from a 6-fold site of Al, with 7 O at 1.97 to 2.54 Å. A 4-fold site of O is empty, 1.02 Å from the O, 1.17 Å from the O and 2.97 Å from the Ga.", "relaxation_is_a_rough_one_from_an_extended_curve_in": "HSE06, DD-r²SCAN, HISS and r²SCAN", "relaxation_energy_eV": {"HSE06": 1.65, "DD-r²SCAN": 1.88, "HISS": 1.9, "r²SCAN": 1.51}, "phonon_energy_meV": {"HSE06": 48, "DD-r²SCAN": 46, "HISS": 49, "r²SCAN": 46}, "Huang_Rhys_factor": {"HSE06": 30.0, "DD-r²SCAN": 36.0, "HISS": 35.0, "r²SCAN": 28.0}}], "electron_capture": {"reaction": "Ga_Al–O_i(-2) + e⁻ → Ga_Al–O_i(-3)", "centre": "repulsive", "energy_released_eV": {"HSE06": -0.02, "DD-r²SCAN": 0.84, "HISS": 0.54, "r²SCAN": -0.17}, "barrier_rests_on_an_extended_curve_in": "HSE06", "Marcus's_barrier_eV": {"HSE06": 0.44, "DD-r²SCAN": 0.15, "HISS": 0.25, "r²SCAN": 0.49}, "absorbed_light_that_frees_the_carrier_eV": {"HSE06": 1.76, "DD-r²SCAN": 2.78, "HISS": 2.48, "r²SCAN": 1.57}, "direct_multiphonon_cross_section_at_300_K_cm²": {"HSE06": 4.8e-24, "DD-r²SCAN": 3.3e-19, "HISS": 7.1e-21, "r²SCAN": "under 1e-24"}, "its_range_among_the_hybrids_in_decades": 4.8, "in_HSE06": {"coupling_eV_per_u½Å": 0.24, "coupling_taken_at": "Ga_Al–O_i(-3)", "Sommerfeld_factor_at_300_K": 0.00023, "coefficient_at_300_K_cm³_per_s": 9e-17, "cross_section_cm²": {"150 K": "under 1e-24", "450 K": 1.1e-21}, "its_activation_energy_near_300_K_eV": 0.39}}, "hole_capture": {"reaction": "Ga_Al–O_i(-3) + h⁺ → Ga_Al–O_i(-2)", "centre": "attractive", "energy_released_eV": {"HSE06": 8.13, "DD-r²SCAN": 9.31, "HISS": 8.91, "r²SCAN": 7.32}, "barrier_on_the_curves_eV": {"HSE06": "over 2.5", "DD-r²SCAN": "over 2.5", "HISS": "over 2.5", "r²SCAN": "over 2.5"}, "Marcus's_barrier_eV": {"HSE06": "over 2.5", "DD-r²SCAN": "over 2.5", "HISS": "over 2.5", "r²SCAN": "over 2.5"}, "emitted_light_eV": {"HSE06": 6.35, "DD-r²SCAN": 7.37, "HISS": 6.96, "r²SCAN": 5.58}, "its_width_at_0_K_eV": {"HSE06": 0.76, "DD-r²SCAN": 0.76, "HISS": 0.78, "r²SCAN": 0.75}, "doubts_on_the_cross_section": "In HSE06 the capture releases over three times its relaxation energy, where one vibration gives far too little, and other routes usually take over. An attractive centre often captures much faster through its hydrogen-like states.", "direct_multiphonon_cross_section_at_300_K_cm²": {"HSE06": "under 1e-24", "DD-r²SCAN": "under 1e-24", "HISS": "under 1e-24", "r²SCAN": "under 1e-24"}, "in_HSE06": {"coupling_eV_per_u½Å": 0.018, "coupling_taken_at": "Ga_Al–O_i(-3)", "Sommerfeld_factor_at_300_K": 46.0}}, "agreement_between_methods": {"the_level_lies": {"outside the gap": "HSE06 and r²SCAN", "in the gap's upper half": "DD-r²SCAN and HISS"}, "the_lower_barrier_on_the_curves_is": {"the electron's": "HSE06, DD-r²SCAN, HISS and r²SCAN"}, "the_electron's_capture_is": {"not inverted": "HSE06, DD-r²SCAN, HISS and r²SCAN"}, "the_hole's_capture_is": {"inverted": "HSE06, DD-r²SCAN, HISS and r²SCAN"}, "range_of_λ_among_the_hybrids_as_percent_of_its_mean": 11}, "atoms_in_HSE06": {"orbital_that_takes_the_carrier": "By Löwdin's projections at x = 0.5 and one k-point, which can make like atoms differ, it has 47% on Ga1 (mostly s), 7% on O4 (mostly p), 5% on O3 (mostly p) and 5% on O5 (mostly p), and 6% on the half of the atoms that is furthest from the defect.", "bonds_and_near_distances_that_change_most_Å_from_-2_to_-3": ["O6–Ga1 2.114 → 2.406", "O9–Ga1 2.316 → 2.544", "O10–Ga1 2.337 → 2.542", "Al1–O3 2.209 → 2.016", "O5–Ga1 1.904 → 2.018", "O4–Ga1 1.900 → 2.011"], "columns": "atom | place at x = 0, in Å from the defect's middle | move to x = 1, in Å | moments at x = 0 and 1, in μB | Bader charges likewise", "nearest_atoms": ["O1 | 0.04 0.85 1.61 | -0.03 0.02 0.01 | 0.00 0.00 | -1.71 -1.71", "O2 | 0.09 -0.21 -0.24 | 0.06 -0.01 0.05 | 0.00 0.03 | -1.65 -1.64", "Ga1 | -0.48 -0.95 -2.03 | -0.01 -0.02 0.15 | 0.00 0.43 | 2.04 1.44", "Al1 | -0.50 1.57 -0.02 | -0.03 -0.02 -0.02 | 0.00 0.00 | 2.59 2.59", "Al2 | -0.50 -0.96 1.35 | 0.00 -0.01 0.02 | 0.00 0.00 | 2.59 2.59", "Al3 | 1.81 0.24 -0.75 | 0.03 0.00 0.00 | 0.00 0.01 | 2.58 2.58", "Al4 | 1.80 0.39 2.07 | 0.00 0.00 -0.01 | 0.00 0.00 | 2.58 2.58", "O3 | -1.54 0.56 -1.69 | 0.02 0.13 0.12 | 0.00 0.07 | -1.60 -1.65", "O4 | -1.50 -2.46 -1.48 | -0.10 -0.13 0.06 | 0.00 0.10 | -1.61 -1.66", "O5 | 1.36 -1.30 -1.69 | 0.13 0.01 0.04 | 0.00 0.07 | -1.63 -1.67", "Al5 | -0.47 1.54 3.33 | 0.00 0.00 0.00 | 0.00 0.00 | 2.59 2.59", "O6 | 0.17 0.23 -3.66 | 0.01 0.10 -0.13 | 0.00 0.06 | -1.66 -1.70", "O7 | 1.31 1.94 3.01 | 0.01 0.00 -0.01 | 0.00 0.00 | -1.73 -1.73", "O8 | -1.55 0.10 3.04 | -0.01 0.00 0.01 | 0.00 0.00 | -1.72 -1.72", "O9 | 0.19 -2.37 -3.74 | 0.07 -0.04 -0.11 | 0.00 0.05 | -1.68 -1.71", "O10 | -2.07 -1.07 -3.74 | -0.07 -0.01 -0.08 | 0.00 0.05 | -1.69 -1.71"]}, "curves_in_HSE06": {"columns": "x | Q in u½Å | the cell's energy in eV above its own minimum, of Ga_Al–O_i(-2) | of Ga_Al–O_i(-3). Brackets mark a point that the curve leaves out, as one charge's electrons are changing their state there or before it, and a dash one that wasn't obtained.", "points": ["-1.17 | -2.60 | 2.629 | (3.569)", "-0.89 | -1.97 | 1.423 | (2.379)", "-0.60 | -1.33 | 0.619 | (1.584)", "-0.31 | -0.68 | 0.155 | (1.110)", "0.00 | 0.00 | 0.000 | (0.858)", "0.25 | 0.56 | 0.095 | (0.631)", "0.50 | 1.11 | 0.367 | 0.319", "0.75 | 1.67 | 0.801 | 0.083", "1.00 | 2.23 | 1.385 | 0.000", "1.33 | 2.95 | 2.358 | 0.144", "1.67 | 3.71 | 3.610 | 0.599", "2.02 | 4.50 | 5.161 | 1.398", "2.40 | 5.34 | 7.066 | 2.601"]}, "host_crystal": {"primitive_cell_Å": ["-4.7596 0.0000 0.0000", "2.3798 -4.1219 0.0000", "-2.3798 1.3740 4.3321"], "supercell_matrix": [[-2, -3, -1], [0, 2, -1], [3, 0, -1]], "nearest_image_Å": 12.7, "means_over_directions_in_r²SCAN": {"optical_permittivity": 3.1, "static_permittivity": 10.1, "mean_longitudinal_optical_phonon_meV": 108}, "masses_of_one_band_and_valley_in_HSE06": {"electron": {"density_of_states": 0.38, "harmonic_mean": 0.38}, "hole": {"density_of_states": 2.1, "harmonic_mean": 0.9}}}, "notes_on_the_results": {"notes_with_values_in_HSE06_unless_they_name_another_method": ["This Ga_Al–O_i(-3) lies 0.07 eV above the lowest that was found at that charge, and so is metastable. The level between the two charges' lowest states is at 8.06 eV from the valence band's edge.", "Ga_Al–O_i(-3) is never the lowest charge (a negative U), by at least 0.50 eV: -2 and -4 are equal at 7.56 eV from the valence band's edge.", "In the search for starts this pair at -3 lay above its separated parts at every Fermi level, so there it isn't bound, and would last only while they can't move.", "In HSE06 and r²SCAN the level lies outside the gap, so one of the two charges would give up its carrier to a band."]}, "run_times": ["HSE06 relaxation and search for lower electronic states in our DFT code, 4 runs (191 atoms): 17 to 28 s each on one H100.", "HSE06 in our DFT code: both charges' relaxations, the points of both curves, and the searches for lower electronic states (191 atoms): 168 s on one H100.", "HSE06 relaxation of the perfect supercell, and band edges in the primitive cell, in our DFT code (190 atoms): 22 s on one H200.", "HSE06 electron–phonon couplings with the band edges in our DFT code (191 atoms): 76 s on one H100.", "DD-r²SCAN in our DFT code: both charges' relaxations, the points of both curves, and the searches for lower electronic states (191 atoms): 187 s on one H100.", "DD-r²SCAN relaxation of the perfect supercell, and band edges in the primitive cell, in our DFT code (190 atoms): 14 s on one H200.", "HISS in our DFT code: both charges' relaxations, the points of both curves, and the searches for lower electronic states (191 atoms): 192 s on one H100.", "HISS relaxation of the perfect supercell, and band edges in the primitive cell, in our DFT code (190 atoms): 28 s on one H200.", "r²SCAN in our DFT code: both charges' relaxations, the points of both curves, and the searches for lower electronic states (191 atoms): 539 s on 32 vCPUs (Intel Xeon 6975P-C).", "r²SCAN relaxation of the perfect supercell, and band edges in the primitive cell, in our DFT code (190 atoms): 12 s on 32 vCPUs (AMD EPYC)."]}